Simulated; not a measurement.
{"material": "amorphous SiO₂/largely crystalline HfO₂ with an oxide layer of 75% Al and 25% Y", "family": "dipole layers between amorphous silica and largely crystalline hafnia", "design": {"dopant": "Al", "codopant": "Y", "share": 25}, "added_cations_1e14_per_cm2": {"Al": 5.44, "Y": 1.81}, "method": "Learned potentials made this structure. NEP89 quenched the two films, and PET-MAD relaxed them, and then, with every mass set to 25 u, melted the middle of the stack at 5000 K, held it at 3200 K for 4.5 ps, cooled it to 1400 K in 9 ps and then to 100 K, and relaxed it. r²SCAN at 500 eV (PAW, Γ point, dipole correction) then relaxed it for up to 12 steps, towards 0.12 eV/Å. Atoms tagged 0 stayed where the potentials put them, and those tagged 2 moved as one body. The undoped stacks' and crystalline oxides' values were calculated beforehand in the DFT code, with the same PAW files. A threshold shift is the vacuum step of a blank, which is the same stack with a layer of HfO₂, less this stack's.", "check_against_measurements": "This method missed its check: for six elements, differences between mean shifts were 0.32 V off, where 0.25 was allowed and predicting no change gives 0.44. That supports a large change's direction, and not its size. The other quantities are unchecked. Measured with Al alone, in other stacks: +40 mV for each 10¹⁴/cm² (Suarez-Segovia et al., IEEE Electron Device Letters), and +0.12 V for 0.56 nm of its oxide (Zheng et al., IEEE Transactions on Electron Devices, 2022). Measured with Y alone, in other stacks: −0.14 V for 0.1 nm of its oxide, and −0.22 V for 0.7 nm (Zheng et al., IEEE Transactions on Electron Devices, 2022).", "limits": "There is no silicon channel, gate metal or fixed charge, and the layer was put at the interface by hand. The potentials have no explicit long-range electrostatics. PET-MAD's energies favour large dipoles more than r²SCAN's do, so it probably exaggerates differences between layers. The slab's free faces can set its gap. The melt's height is fixed by an assumed volume for each oxide, which the added thickness mostly repeats.", "note": "This is one small glass. Its step scatters from glass to glass by 0.6 to 1.2 V, depending on the layer, so only the mean of many is a prediction. A state's shares are as the DFT code divides it among the atoms, and another division would give other shares.", "zero_of_the_shifts": "The blank only adds HfO₂ to HfO₂, which should shift nothing, yet its vacuum step lies 0.26 ± 0.05 V from that of the stack with no layer, for an unknown cause. So the zero of these shifts is unsure by about that much, and those from the blank were mostly more negative than the measured ones. This layer's mean shift is negative from the blank and positive from the stack with no layer, so the calculation doesn't show which way it moves a threshold.", "threshold_shift_of_all_cells_V": {"mean": -0.074, "standard_error": 0.081, "cells": 128, "mean_from_the_stack_with_no_layer": 0.19}, "r2SCAN": {"vacuum_step_hafnia_less_silica_eV": -1.789, "slab_gap_eV": 4.003, "highest_filled_state_shares": {"O": 0.95, "Si": 0.03, "Hf": 0.0, "Al": 0.02, "Y": 0.0}, "lowest_empty_state_shares": {"O": 0.4, "Si": 0.0, "Hf": 0.59, "Al": 0.0, "Y": 0.01}, "threshold_shift_V": 0.791, "largest_force_left_eV_per_angstrom": 0.096, "dopants": {"Al": {"effective_coordination_number": 4.26, "oxygen_bond_angstrom": 1.799, "share_of_its_oxygens_on_Si": 0.35, "share_of_its_oxygens_on_Hf": 0.65}, "Y": {"effective_coordination_number": 5.5, "oxygen_bond_angstrom": 2.313, "share_of_its_oxygens_on_Si": 0.15, "share_of_its_oxygens_on_Hf": 0.77}}, "Si_O_Si_bridges": 43, "oxygens_on_one_Si": 10, "O_O_bonds": 0}, "structure_from_the_learned_potentials": {"cell_angstrom": [10.5, 10.5, 29.0], "elements": "O O Si Si Si Si O Si O O O Si O O O O O O O O Si Si Si Si O O O O O O O Si O O O O O O Si O Si O O O Si Si Si Si O O Si Si Si O O O Si O O O O O O Si Si Si O O O O O O Hf O O O Hf O Hf O O Hf Hf O Hf O O O O Hf O Hf Hf O O O O O O O O O O O O O O O O Hf O O Hf Hf O Hf O O O O Hf Hf Hf O Hf Hf Hf Hf O O O O O O Hf O O O O Hf Hf O O Hf O Al Al O Al O O O Al Al O Al O O Y O O Y O O", "tags": "01000011111001110101001001000010001001101101101111101111101100010011000011211122222122212221112211222121211111121222211212121221121122211211212111111111111111111111", "positions_angstrom": [[1.488, 1.186, 7.045], [3.61, 0.825, 10.529], [5.208, 3.607, 6.389], [2.001, 6.512, 8.61], [0.108, 1.765, 7.74], [2.524, 10.424, 6.819], [8.365, 2.852, 11.467], [8.032, 1.29, 11.401], [9.372, 9.338, 16.322], [1.212, 2.264, 11.756], [5.646, 4.892, 12.599], [10.142, 4.735, 8.039], [2.964, 9.984, 8.338], [7.412, 8.95, 11.077], [3.958, 8.187, 15.262], [8.649, 9.047, 13.389], [0.076, 7.246, 5.246], [0.634, 8.545, 14.457], [6.92, 10.474, 6.258], [6.006, 8.847, 13.426], [5.449, 0.636, 6.592], [6.545, 5.991, 6.531], [4.317, 4.862, 11.704], [3.738, 6.014, 6.254], [5.057, 3.62, 8.006], [6.769, 4.082, 10.037], [7.717, 6.801, 5.775], [5.443, 2.107, 5.912], [2.614, 6.814, 5.421], [1.752, 9.341, 5.887], [2.294, 7.198, 10.024], [5.653, 4.68, 9.069], [9.348, 0.839, 7.23], [1.266, 7.563, 7.614], [7.263, 0.862, 10.031], [9.539, 5.99, 7.219], [3.376, 6.123, 7.839], [2.938, 0.762, 12.872], [8.265, 4.255, 10.64], [9.103, 8.836, 6.36], [2.773, 10.328, 11.536], [0.29, 1.707, 9.339], [10.342, 3.314, 7.259], [9.526, 0.651, 11.426], [6.035, 4.881, 14.183], [9.23, 7.217, 6.175], [2.558, 2.418, 12.654], [7.295, 9.43, 12.657], [4.505, 5.122, 10.117], [9.205, 4.39, 9.317], [0.414, 1.157, 10.852], [4.172, 0.146, 9.217], [0.766, 7.019, 13.945], [8.594, 5.364, 11.734], [1.092, 7.044, 12.355], [7.56, 7.797, 15.657], [2.493, 7.291, 11.608], [7.96, 9.428, 8.455], [1.304, 10.289, 10.912], [5.266, 9.491, 9.824], [6.523, 4.466, 5.963], [3.907, 4.44, 5.826], [3.986, 0.092, 6.072], [6.927, 9.766, 9.762], [1.427, 7.761, 5.997], [8.323, 10.082, 7.028], [3.47, 6.158, 12.193], [3.084, 8.805, 12.01], [5.176, 6.732, 6.064], [1.083, 5.178, 8.65], [6.45, 5.825, 8.181], [5.37, 0.556, 8.211], [7.396, 1.429, 19.596], [3.846, 10.147, 18.343], [7.483, 4.312, 21.932], [7.527, 0.302, 18.014], [7.63, 8.969, 17.408], [5.634, 2.834, 19.941], [7.484, 8.093, 23.311], [0.488, 6.846, 21.73], [3.983, 4.318, 21.942], [5.734, 5.429, 22.215], [3.982, 8.096, 23.317], [9.289, 0.863, 20.129], [5.734, 0.185, 22.224], [0.483, 4.317, 21.941], [9.233, 1.547, 23.704], [5.755, 0.298, 20.167], [2.232, 1.552, 23.711], [3.983, 2.848, 23.335], [5.734, 1.549, 23.701], [0.336, 7.054, 19.563], [7.483, 6.791, 19.625], [4.982, 1.893, 17.598], [2.234, 9.244, 23.748], [2.233, 3.997, 23.754], [5.911, 9.483, 16.344], [0.63, 0.528, 18.113], [9.23, 3.992, 23.753], [0.486, 9.571, 21.932], [3.976, 1.599, 21.748], [5.673, 5.642, 19.967], [2.232, 6.802, 23.695], [9.624, 3.602, 16.382], [7.482, 1.594, 21.746], [7.453, 5.556, 18.009], [0.419, 5.862, 17.963], [2.136, 5.756, 20.066], [1.771, 9.416, 16.711], [3.538, 6.367, 15.803], [2.684, 2.864, 19.251], [3.971, 6.847, 21.731], [3.834, 2.822, 15.976], [0.485, 8.094, 23.316], [5.735, 9.24, 23.743], [2.233, 0.19, 22.229], [7.483, 9.567, 21.925], [6.222, 8.083, 18.805], [9.012, 7.998, 18.928], [3.982, 9.572, 21.932], [0.529, 3.001, 15.148], [0.483, 2.847, 23.336], [2.151, 4.611, 18.372], [9.234, 6.797, 23.683], [0.61, 1.73, 19.683], [9.233, 5.428, 22.215], [2.233, 5.434, 22.22], [4.118, 1.443, 19.602], [3.162, 6.553, 17.721], [5.736, 3.994, 23.754], [2.027, 3.72, 16.483], [0.278, 3.523, 18.966], [5.732, 6.8, 23.682], [0.485, 1.599, 21.749], [7.483, 2.845, 23.332], [9.247, 5.644, 20.093], [7.808, 3.138, 18.602], [9.232, 9.238, 23.741], [2.239, 0.452, 20.104], [5.951, 4.158, 18.537], [9.235, 0.184, 22.224], [0.617, 0.989, 15.241], [7.482, 6.841, 21.728], [9.269, 4.497, 18.02], [7.587, 4.745, 14.367], [5.874, 8.164, 15.014], [0.264, 10.346, 16.509], [7.196, 0.598, 12.6], [9.0, 5.063, 13.41], [5.429, 6.237, 14.94], [2.474, 2.876, 14.193], [3.558, 3.431, 11.901], [9.123, 8.28, 14.831], [4.841, 0.193, 16.955], [9.72, 6.552, 14.222], [2.066, 9.869, 18.42], [10.284, 3.917, 13.649], [4.318, 4.412, 17.358], [3.985, 7.516, 19.486], [3.821, 0.815, 15.647], [1.826, 8.394, 19.365], [2.526, 9.787, 14.724], [5.146, 3.688, 14.853], [1.888, 6.175, 14.76]]}, "structure_after_r2SCAN": {"cell_angstrom": [10.5, 10.5, 29.0], "elements": "O O Si Si Si Si O Si O O O Si O O O O O O O O Si Si Si Si O O O O O O O Si O O O O O O Si O Si O O O Si Si Si Si O O Si Si Si O O O Si O O O O O O Si Si Si O O O O O O Hf O O O Hf O Hf O O Hf Hf O Hf O O O O Hf O Hf Hf O O O O O O O O O O O O O O O O Hf O O Hf Hf O Hf O O O O Hf Hf Hf O Hf Hf Hf Hf O O O O O O Hf O O O O Hf Hf O O Hf O Al Al O Al O O O Al Al O Al O O Y O O Y O O", "tags": "01000011111001110101001001000010001001101101101111101111101100010011000011211122222122212221112211222121211111121222211212121221121122211211212111111111111111111111", "positions_angstrom": [[1.488, 1.186, 7.045], [3.628, 0.836, 10.538], [5.208, 3.607, 6.389], [2.001, 6.512, 8.61], [0.108, 1.765, 7.74], [2.524, 10.424, 6.819], [8.366, 2.891, 11.454], [7.996, 1.338, 11.375], [9.22, 9.48, 16.378], [1.11, 2.339, 11.785], [5.535, 4.964, 12.64], [10.142, 4.735, 8.039], [2.964, 9.984, 8.338], [7.385, 9.016, 11.111], [3.803, 8.346, 15.301], [8.534, 9.189, 13.461], [0.076, 7.246, 5.246], [0.496, 8.664, 14.527], [6.92, 10.474, 6.258], [5.897, 8.966, 13.432], [5.449, 0.636, 6.592], [6.545, 5.991, 6.531], [4.236, 4.912, 11.703], [3.738, 6.014, 6.254], [5.057, 3.62, 8.006], [6.762, 4.095, 10.044], [7.717, 6.801, 5.775], [5.443, 2.107, 5.912], [2.614, 6.814, 5.421], [1.752, 9.341, 5.887], [2.231, 7.221, 10.028], [5.653, 4.68, 9.069], [9.348, 0.839, 7.23], [1.266, 7.563, 7.614], [7.252, 0.889, 9.999], [9.539, 5.99, 7.219], [3.376, 6.123, 7.839], [2.864, 0.854, 12.889], [8.255, 4.298, 10.641], [9.103, 8.836, 6.36], [2.75, 10.397, 11.554], [0.27, 1.743, 9.341], [10.342, 3.314, 7.259], [9.48, 0.676, 11.423], [5.897, 5.014, 14.226], [9.23, 7.217, 6.175], [2.449, 2.503, 12.691], [7.203, 9.532, 12.673], [4.49, 5.12, 10.12], [9.206, 4.427, 9.328], [0.363, 1.209, 10.858], [4.172, 0.146, 9.217], [0.642, 7.155, 13.974], [8.526, 5.422, 11.738], [1.022, 7.187, 12.397], [7.407, 7.946, 15.701], [2.417, 7.363, 11.612], [7.96, 9.428, 8.455], [1.284, 10.369, 10.928], [5.264, 9.492, 9.822], [6.523, 4.466, 5.963], [3.907, 4.44, 5.826], [3.986, 0.092, 6.072], [6.923, 9.785, 9.756], [1.427, 7.761, 5.997], [8.323, 10.082, 7.028], [3.366, 6.197, 12.179], [3.046, 8.863, 11.987], [5.176, 6.732, 6.064], [1.083, 5.178, 8.65], [6.45, 5.825, 8.181], [5.37, 0.556, 8.211], [7.214, 1.614, 19.644], [3.661, 10.288, 18.43], [7.293, 4.551, 22.007], [7.346, 0.469, 18.077], [7.462, 9.139, 17.441], [5.439, 3.037, 19.996], [7.294, 8.332, 23.386], [0.298, 7.085, 21.804], [3.794, 4.557, 22.016], [5.544, 5.668, 22.29], [3.792, 8.335, 23.392], [9.098, 1.067, 20.206], [5.544, 0.423, 22.298], [0.294, 4.556, 22.016], [9.043, 1.786, 23.778], [5.566, 0.504, 20.241], [2.043, 1.791, 23.786], [3.793, 3.087, 23.41], [5.544, 1.788, 23.776], [0.15, 7.228, 19.624], [7.311, 6.998, 19.691], [4.792, 2.01, 17.678], [2.044, 9.483, 23.823], [2.043, 4.235, 23.829], [5.747, 9.641, 16.376], [0.431, 0.709, 18.188], [9.04, 4.231, 23.828], [0.296, 9.81, 22.006], [3.786, 1.838, 21.823], [5.502, 5.855, 20.047], [2.042, 7.041, 23.769], [9.479, 3.743, 16.441], [7.292, 1.833, 21.821], [7.292, 5.757, 18.082], [0.238, 6.039, 18.02], [1.958, 5.94, 20.121], [1.599, 9.602, 16.8], [3.403, 6.531, 15.838], [2.466, 3.029, 19.318], [3.782, 7.086, 21.806], [3.684, 2.961, 16.045], [0.296, 8.333, 23.391], [5.546, 9.479, 23.818], [2.044, 0.429, 22.304], [7.294, 9.806, 22.0], [6.056, 8.275, 18.847], [8.845, 8.187, 18.986], [3.792, 9.81, 22.006], [0.386, 3.141, 15.202], [0.293, 3.086, 23.41], [1.956, 4.781, 18.424], [9.045, 7.036, 23.758], [0.43, 1.924, 19.752], [9.044, 5.667, 22.29], [2.043, 5.673, 22.295], [3.932, 1.63, 19.658], [3.015, 6.706, 17.758], [5.547, 4.233, 23.829], [1.87, 3.843, 16.545], [0.081, 3.712, 19.036], [5.542, 7.039, 23.756], [0.295, 1.838, 21.823], [7.294, 3.084, 23.406], [9.062, 5.851, 20.17], [7.621, 3.326, 18.655], [9.042, 9.476, 23.816], [2.048, 0.631, 20.171], [5.785, 4.373, 18.623], [9.045, 0.423, 22.299], [0.454, 1.128, 15.299], [7.292, 7.08, 21.802], [9.091, 4.667, 18.053], [7.457, 4.907, 14.396], [5.734, 8.321, 15.035], [0.086, 10.512, 16.587], [7.116, 0.695, 12.57], [8.878, 5.188, 13.434], [5.283, 6.389, 14.95], [2.336, 2.972, 14.228], [3.47, 3.487, 11.928], [8.995, 8.405, 14.892], [4.657, 0.319, 17.032], [9.592, 6.685, 14.233], [1.872, 10.052, 18.514], [10.161, 4.049, 13.7], [4.156, 4.538, 17.442], [3.79, 7.7, 19.536], [3.644, 0.954, 15.726], [1.637, 8.567, 19.438], [2.332, 9.963, 14.794], [5.016, 3.837, 14.941], [1.752, 6.306, 14.811]]}, "run_times": ["melt and quench of 2 cells with the learned potential PET-MAD, 64 runs (164 atoms): 2,008 to 5,995 s each on 4 vCPUs (AMD EPYC, Intel Xeon).", "r²SCAN relaxation, 128 runs (164 atoms): 88 to 833 s each on 16 vCPUs (AMD EPYC, Intel Xeon).", "HSE06 single point, 4 runs (164 atoms): 411 to 614 s each on 16 vCPUs (AMD EPYC)."]}